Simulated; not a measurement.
{"material": "amorphous Si₄₃B₄₀P₁₇ oxide", "family": "silicate glasses and oxynitrides", "design": {"base": "Si", "second": "P", "second_percent": 17, "third": "B", "third_percent": 40, "fourth": null, "fourth_percent": 0, "nitrogen": 0}, "nominal_atomic_percent": {"B": 13.86, "O": 65.34, "P": 5.89, "Si": 14.9}, "method": "One cell of this glass, which learned potentials quenched from the melt and DFT then relaxed. One cell's values scatter about the glass's. Springs kept the hot anions from pairing. So fast a quench leaves more disorder than a real glass has, and the composition may really crystallise or unmix. VASP then calculated the cells in r²SCAN+rVV10 at one k-point, without spin. A cell counts as relaxed if no force is over 0.15 eV/Å. A learned potential proposes how the ions follow a strain or a field, and directions in which it slides are pinned. That can leave one cell's modulus a fifth too high. The moduli are Voigt's averages, an upper bound. Neighbours are counted within 1.32 times the cation's usual distance to its three nearest anions, and their means are over the cations. The mean bond length averages each kind of bond's median. The formation energy is from the elements' crystals and molecules, whose runs had their own cutoff and k-meshes, with no correction. The electrons' responses are plain r²SCAN's. The spectrum is of independent electrons on a finer mesh, with the empty bands raised by HSE06's shift. Tauc's line is fitted where α is 30,000 to 200,000 per cm, and no gap is given where it ends well below the cells' lowest transitions. The index is at 633 nm, from ε∞ in a finite field, with that spectrum's dispersion.", "check_against_measurements": {"summary": "Against measurements on dense films and bulk glasses of oxides and oxynitrides, this method's mean error, and its root-mean-square error in a change, were: density 1% low and 5% (45 cases); Young's modulus 18% low and 21% (29 cases); index 1% high and 3% (34 cases); dielectric constant κ 3% low and 37% (76 cases); Tauc gap 13% low and 23% (31 cases, and 1 with no value). Over amorphous materials of all sorts, they were 1% high and 2% for 50 bond lengths, and 1% high and 13% for 53 coordination numbers. No formation energy or thermal conductivity was compared.", "properties": {"density": {"bar": "met", "least_change_taken_as_resolved": "12%"}, "Young's modulus": {"bar": "missed, with an error in a change of 21% (23% among films), against a bar of 11% and 64% for predicting no change", "least_change_taken_as_resolved": "26%"}, "refractive index": {"bar": "missed, with an error in a change of 4.1% among films, against a bar of 3.5% and 19% for predicting no change", "least_change_taken_as_resolved": "7%"}, "dielectric constant κ": {"bar": "missed, with an error in a change of 37% (45% among films), against a bar of 15% and 90% for predicting no change", "least_change_taken_as_resolved": "57%"}, "Tauc gap": {"bar": "missed, with an error in a change of 23%, against a bar of 9% and 39% for predicting no change", "least_change_taken_as_resolved": "26%"}, "mean bond length": {"bar": "missed, with an error in a change of 2.7% among films, against a bar of 2% and 22% for predicting no change", "least_change_taken_as_resolved": "4%"}, "mean coordination number": {"bar": "missed, with an error in a change of 13% (15% among films), against a bar of 10% and 69% for predicting no change", "least_change_taken_as_resolved": "17%"}}}, "atoms_in_the_cell": {"B": 14, "O": 66, "P": 6, "Si": 15}, "density_g_per_cm3": 2.197, "youngs_modulus_gpa": 38.636, "mean_coordination": 3.629, "mean_bond_length_angstrom": 1.522, "formation_energy_ev_per_atom": -2.679, "bulk_modulus_gpa": 30.075, "shear_modulus_gpa": 15.023, "failures": [], "structure_from_the_learned_potential": {"cubic_cell_side_angstrom": 11.097, "positions_angstrom": {"B": [[9.125, 3.624, 1.014], [1.33, 5.978, 2.308], [7.279, 2.985, 10.576], [5.375, 1.521, 4.242], [1.708, 8.317, 1.221], [5.427, 8.576, 3.26], [0.546, 0.474, 3.536], [3.686, 9.268, 0.112], [8.453, 1.809, 5.74], [6.497, 10.919, 2.874], [3.832, 5.34, 9.286], [5.831, 5.667, 7.511], [4.659, 8.014, 5.482], [10.754, 5.52, 0.53]], "O": [[10.403, 5.955, 5.773], [4.136, 0.976, 3.997], [2.533, 5.127, 8.964], [9.322, 0.008, 8.415], [0.269, 3.478, 4.022], [0.648, 1.153, 8.64], [5.015, 9.072, 0.021], [0.865, 3.324, 10.07], [1.818, 0.956, 3.273], [10.572, 1.147, 3.066], [10.535, 8.376, 5.375], [0.175, 9.907, 9.678], [2.849, 1.715, 10.149], [6.444, 0.98, 3.603], [0.372, 10.431, 4.247], [7.652, 2.54, 6.582], [5.633, 9.897, 3.169], [2.014, 5.463, 3.383], [6.079, 7.671, 2.423], [5.814, 5.316, 1.563], [7.991, 6.153, 2.295], [6.005, 4.615, 6.683], [2.847, 3.065, 4.127], [1.358, 7.012, 7.077], [0.514, 5.161, 1.622], [2.873, 8.726, 8.157], [0.174, 4.871, 8.021], [4.523, 8.07, 4.141], [6.757, 6.673, 7.44], [5.652, 8.661, 6.137], [6.4, 6.815, 10.608], [7.009, 1.924, 9.774], [2.25, 1.172, 5.763], [8.75, 8.576, 2.252], [4.238, 5.216, 10.594], [7.597, 9.082, 10.99], [0.163, 10.265, 6.971], [4.84, 0.448, 9.516], [8.606, 0.451, 5.937], [6.121, 8.745, 8.814], [10.097, 6.841, 3.468], [2.007, 8.961, 5.728], [8.188, 2.798, 0.454], [6.754, 0.174, 7.83], [9.714, 4.572, 0.272], [1.654, 4.706, 5.831], [6.137, 5.632, 4.044], [8.26, 7.245, 5.127], [4.757, 5.735, 8.36], [3.15, 10.523, 10.995], [3.69, 7.288, 6.181], [0.401, 5.876, 10.46], [5.315, 2.353, 7.742], [5.505, 2.57, 5.083], [0.877, 9.405, 1.122], [9.682, 10.462, 0.634], [9.104, 2.481, 4.771], [6.647, 4.192, 10.377], [1.426, 7.329, 2.088], [9.99, 6.86, 0.958], [9.38, 3.414, 2.34], [4.654, 1.307, 0.82], [0.622, 0.872, 0.149], [7.483, 10.815, 1.954], [2.906, 8.256, 0.557], [8.019, 9.157, 7.106]], "P": [[9.704, 7.131, 5.031], [6.414, 6.15, 2.725], [2.738, 1.521, 4.428], [9.211, 7.117, 2.202], [3.944, 0.779, 10.756], [2.526, 8.043, 6.918]], "Si": [[6.112, 3.042, 6.499], [1.218, 1.771, 10.026], [8.188, 10.76, 7.316], [1.0, 4.808, 9.436], [5.997, 1.266, 8.72], [0.113, 10.415, 0.125], [0.517, 9.587, 5.583], [6.661, 8.283, 7.36], [1.676, 4.188, 4.3], [10.926, 10.872, 8.413], [8.351, 9.763, 1.126], [6.265, 8.406, 10.365], [5.79, 5.386, 11.016], [10.094, 2.635, 3.518], [0.646, 5.601, 6.685]]}}, "structure_relaxed_by_dft": {"cubic_cell_side_angstrom": 11.111, "positions_angstrom": {"B": [[9.136, 3.623, 1.015], [1.317, 5.989, 2.329], [7.287, 2.975, 10.588], [5.379, 1.539, 4.226], [1.708, 8.323, 1.219], [5.445, 8.596, 3.266], [0.539, 0.48, 3.53], [3.695, 9.267, 0.106], [8.454, 1.804, 5.739], [6.515, 10.944, 2.869], [3.835, 5.35, 9.304], [5.826, 5.67, 7.513], [4.662, 8.042, 5.492], [10.764, 5.525, 0.538]], "O": [[10.439, 5.979, 5.772], [4.138, 1.005, 3.94], [2.532, 5.143, 8.986], [9.336, 0.012, 8.43], [0.255, 3.467, 4.041], [0.66, 1.15, 8.66], [5.026, 9.072, 0.017], [0.885, 3.331, 10.085], [1.815, 0.962, 3.257], [10.577, 1.151, 3.055], [10.555, 8.392, 5.382], [0.178, 9.916, 9.686], [2.86, 1.704, 10.174], [6.455, 0.996, 3.595], [0.374, 10.46, 4.258], [7.642, 2.527, 6.579], [5.661, 9.916, 3.177], [1.978, 5.478, 3.424], [6.099, 7.685, 2.431], [5.844, 5.34, 1.568], [8.009, 6.18, 2.331], [6.01, 4.615, 6.689], [2.828, 3.061, 4.134], [1.376, 7.012, 7.08], [0.504, 5.169, 1.638], [2.862, 8.738, 8.166], [0.165, 4.895, 8.05], [4.537, 8.095, 4.148], [6.744, 6.686, 7.435], [5.659, 8.684, 6.149], [6.416, 6.819, 10.613], [7.004, 1.922, 9.778], [2.282, 1.127, 5.735], [8.769, 8.594, 2.255], [4.249, 5.23, 10.613], [7.61, 9.084, 11.013], [0.158, 10.285, 6.981], [4.837, 0.443, 9.52], [8.615, 0.446, 5.948], [6.138, 8.754, 8.825], [10.117, 6.869, 3.477], [2.0, 8.969, 5.74], [8.21, 2.788, 0.443], [6.766, 0.168, 7.841], [9.724, 4.576, 0.272], [1.643, 4.682, 5.863], [6.14, 5.651, 4.049], [8.288, 7.253, 5.142], [4.756, 5.723, 8.367], [3.164, 10.529, 11.006], [3.69, 7.316, 6.191], [0.405, 5.886, 10.488], [5.314, 2.346, 7.745], [5.485, 2.565, 5.098], [0.879, 9.415, 1.122], [9.701, 10.471, 0.628], [9.094, 2.475, 4.763], [6.652, 4.186, 10.407], [1.431, 7.334, 2.088], [9.995, 6.865, 0.969], [9.377, 3.429, 2.346], [4.674, 1.284, 0.812], [0.632, 0.867, 0.149], [7.496, 10.835, 1.943], [2.904, 8.258, 0.543], [8.038, 9.165, 7.119]], "P": [[9.729, 7.148, 5.039], [6.432, 6.167, 2.734], [2.742, 1.515, 4.403], [9.228, 7.137, 2.213], [3.954, 0.765, 10.764], [2.523, 8.057, 6.926]], "Si": [[6.108, 3.045, 6.503], [1.23, 1.774, 10.045], [8.202, 10.771, 7.329], [1.004, 4.821, 9.459], [5.997, 1.259, 8.723], [0.118, 10.424, 0.122], [0.514, 9.611, 5.591], [6.673, 8.297, 7.365], [1.657, 4.183, 4.324], [10.941, 10.889, 8.427], [8.368, 9.779, 1.126], [6.282, 8.412, 10.377], [5.806, 5.392, 11.033], [10.09, 2.636, 3.518], [0.649, 5.606, 6.706]]}}, "run_times": ["melt and quench on the learned potential PET-MAD-S 1.6 (with VASP's single points, to correct its pressure), 6 runs (101 atoms): 6,108 to 8,618 s each on 4 vCPUs (AMD EPYC).", "r²SCAN+rVV10 relaxation in VASP, 6 runs (101 atoms): 380 to 706 s each on 16 vCPUs (AMD EPYC).", "r²SCAN response to a field in VASP, 4 runs (101 atoms): 856 to 2,217 s each on 16 vCPUs (AMD EPYC, Intel Xeon).", "r²SCAN response to a field in VASP (again, by damped steps, as the Born charges had missed their sum rule), 3 runs (101 atoms): 2,319 to 3,223 s each on 16 vCPUs (AMD EPYC).", "r²SCAN+rVV10 force constants in VASP, 4 runs (101 atoms): 553 to 662 s each on 16 vCPUs (AMD EPYC).", "r²SCAN+rVV10 elastic constants in VASP, 6 runs (101 atoms): 728 to 1,139 s each on 16 vCPUs (AMD EPYC, Intel Xeon).", "HSE06 levels in VASP, 4 runs (101 atoms): 106 to 239 s each on 16 vCPUs (AMD EPYC).", "r²SCAN optical spectrum in VASP, 4 runs (101 atoms): 390 to 899 s each on 16 vCPUs (AMD EPYC, Intel Xeon)."]}